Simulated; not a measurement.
{"formula": "La2Hf2O7", "space_group": "Fd-3m", "property": "the optical frequencies, with the atoms that move in each", "method": {"name": "lattice dynamics at Γ, starting from the crystal as relaxed in AM05", "program": "VASP 6.6.1", "run_in": "AM05", "as_run": ["VASP calculated the vibrations at Γ from displacements in AM05, for the relaxed crystal."], "in_general": "The harmonic frequencies at the zone centre of the primitive cell are calculated in the ground state's own method and magnetic order, for a metal or an insulator. They leave out the longitudinal shift, anharmonicity and the rest of the zone, so they can't show that a crystal is stable. Against 15 or more crystals' measurements, r²SCAN's and HSE06's highest frequency was typically 2 or 3% off, more if soft. Our DFT code gives the force constants, or VASP the forces on displaced atoms, from which our own scripts take them. The scripts impose the crystal's symmetry and the acoustic sum rule, and find the modes."}, "notes": ["VASP calculated the vibrations at Γ from displacements in AM05, for the relaxed crystal."], "structure": {"origin_choice": 2, "cell": {"a": 10.718}, "sites": [["La", "16c", 0, 0, 0], ["Hf", "16d", 0.5, 0.5, 0.5], ["O", "8a", 0.125, 0.125, 0.125], ["O", "48f", 0.4189, 0.125, 0.125]], "relaxed_in": "AM05", "starting_structure": "a calculated one from the Materials Project"}, "values": {"lowest_optical_vibration_at_Γ_in_cm⁻¹": 45, "highest_vibration_at_Γ_without_the_longitudinal_shift_in_cm⁻¹": 753}, "notes_on_the_results": {"notes": ["Optical vibrations at Γ in cm⁻¹, each with the element that has the largest share of its kinetic energy: 45 (×3, 98% La), 82 (×3, 47% Hf), 88 (×2, 65% La), 100 (×3, 96% Hf), 118 (×2, 49% O), 131 (×3, 84% La), 161 (×3, 62% Hf), 201 (94% Hf), 223 (×3, 98% O), 239 (×3, 100% O), 257 (82% La), 271 (×3, 98% O), 286 (×3, 54% O), 297 (×3, 100% O), 311 (×2, 100% O), 314 (×2, 48% O), 347 (×3, 92% O), 348 (85% O), 382 (×3, 100% O), 483 (100% O), 492 (×3, 96% O), 504 (×3, 100% O), 560 (×3, 99% O), 580 (×3, 100% O), 753 (×3, 100% O). In a polar crystal these are the transverse frequencies.", "Each element's frequency in cm⁻¹, if one of its atoms moved in every primitive cell, all in step, with the other atoms held, as a root mean square over sites and directions: La 142, Hf 171 and O 422. The root mean square of all the frequencies at Γ, with the three acoustic ones as zero, is 350 cm⁻¹."]}, "run_times": {"this_calculation": ["VASP, AM05 forces in one displaced cell for Γ phonons, 6 runs (22 atoms, 3×3×3 k-mesh): 2.6 to 3.6 min each on 16 vCPUs (AMD EPYC), summing to 18 min."]}}